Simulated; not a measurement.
{"kind": "the pinning of a ferroelectric domain wall by a point defect", "material": "Hf₀.₅Zr₀.₅O₂ (ordered, in planes that alternate along c)", "phase": "the polar orthorhombic phase (Pca2₁), with its long axis a, its polar and spacer layers of oxygen stacked along b, and its polar axis c. Its non-polar parent is taken as the cubic fluorite", "condition": "on its own relaxed lattice", "wall": "180° wall on (010), with the tetragonal pattern reversed and the polar layers in register, which is locally Pbca", "domains": "B is A under the operation (a,b,−c) about a cation's site of the cubic fluorite. The tetragonal pattern is the oxygen columns' alternating shift along a.", "route": "As the wall moves, the threefold oxygens pass through the cations' plane, into the next tetrahedron along c. A layer that is half switched shears towards the monoclinic phase, and isn't counted as a form of this wall.", "defect": "Yb in place of Hf, with a charge of −1", "site": "at (0, 0, 0) of the non-polar parent's cell", "method": "Plane-wave PAW DFT at 0 K, with no applied field and no zero-point energy, in our DFT code, whose builds are named with the runs below. The main method is r²SCAN+rVV10, on whose forces the structures were relaxed. The periodic cell has 168 sites and two walls, and is 35 Å long. Its vectors are held at the clean cell's, midway through a step. The defect repeats every 7.3 Å along the wall, one to 53 Å², and every energy is for that area. A uniform background balances its charge, with no correction. Its images make a charged sheet, whose field can attract a wall that is more polarisable than a domain. One wall was put at 4 places, 5.0 Å apart. At each, the defect began on its own site, wherever the switching had carried that, and its diffusion wasn't searched. Deep in a domain the defect lies 11.3 Å or more from either wall. Each time DFT relaxed it, the learned potential PET-MAD then relaxed 11 shaken copies, and DFT tried the lowest other forms that it found, and those from the wall's other places, if any. PET-MAD also relaxed up to 10 starts each time with one nearby oxygen moved by about 1 Å. DFT tried up to three low forms from those, and any like forms from the other places, short of a hop, which lowered none of the structures. A wall's stated distance leaves out any slide or lean of under a fifth of a step. At its lowest place, the host's moves and any empty site count from a clean cell whose wall lies only about there, which can shift them by 0.1 Å or more. A climbing elastic band joins each place to the next. It began on the clean wall's path, and on another too where PET-MAD found a lower one from other orders of the moving rows. The values in r²SCAN, PBEsol, LDA and HSE06 are single points on the main method's structures, stretched to each one's own lattice, which tend to agree better than separate relaxations would. Our DFT code's energies are on a shifted 2×2×1 k-mesh, at a cutoff of 540 eV (510 in HSE06). Its search for lower electronic states was on for each of those points, which were closed shells, without spin. Yb's 4f shell is held in the core, as in a 3+ ion.", "numerical_checks": "For 55 cases in AlN, GaN and ZnO, a cell of 1.5 or 2 times the area, with longer columns, changed 54 bindings by 0.012 eV on average (7% of their mean size, and 0.15 eV at most, though some under 0.04 eV rose by half or more), and one by 0.22 eV, or 46% (GaN's N vacancy with a charge of +3, which took another form in the wider cell). But the barrier through the defect, less the clean wall's, fell in 46 of the 47 that have one, on average by about 100% of its mean size, and in nine enough to change its sign. For three defects in PbTiO₃, at 2.25 times the area, those two changes were 27% and 87%. For six at HfO₂'s Pbca wall, at twice the area, they were 7% and 104%, and for a charged vacancy the second changed sign. At another of HfO₂'s (010) walls three bindings fell by 8 to 38%, most for a charged vacancy that had held the wall partway through a step. So barriers, and such bindings, hold only for the cell that is named. Other walls of fluorites, and the niobates, hadn't been compared so. In 16 cases VASP's bindings on the same structures differed by 4% on average. Three times as many shaken copies changed none of 15 defects in AlN, HfO₂ and PbTiO₃ by over 1 meV, but shakes can miss a lower form altogether. Only fluorites can have had such starts, and the method says if they did. ", "series": ["The 180° wall on (010), with the tetragonal pattern reversed and the polar layers in register, which is locally Pbca, moving so that the threefold oxygens pass through the cations' plane, into the next tetrahedron along c, in Hf₀.₅Zr₀.₅O₂ (ordered, in planes that alternate along c), on its own relaxed lattice, with a defect at (0, 0, 0) of the non-polar parent's cell, in a supercell of 168 sites, changing the defect", "The 180° wall on (010), with the tetragonal pattern reversed and the polar layers in register, which is locally Pbca, moving so that the threefold oxygens pass through the cations' plane, into the next tetrahedron along c, with Yb in place of a cation, with a charge of −1, at (0, 0, 0) of the non-polar parent's cell, in a supercell of 168 sites, changing the crystal"], "lab_check": "No measured wall energy, barrier or binding energy was found for HfO₂ or ZrO₂, so these values are unchecked. Of the first twelve 180° walls calculated in Hf₀.₅Zr₀.₅O₂, the main method's lowest is the one that is locally Pbca, which is the one that has been imaged (PMC8814215). That is a weak test, since earlier calculations agree. A preprint's line scans find more La at two of HfO₂'s walls than in the domains (arXiv:2603.15041), and our mark, set beforehand, was that La paired with a vacancy binds by over 0.05 eV at more than half of the walls. It does so at four of the six that were calculated, one of them by only 0.07 eV, and the other two give no binding, since the vacancy hops. That too is weak, as it tests only a sign, and our rule for telling a hop was settled after those runs.", "frame": "The wall lies in the xy plane, with the domain A above it and B below, and a step moves it upwards, so that B grows. From the non-polar parent, A's cations are shifted against its anions towards +x, and B's towards −x, and at a 90° wall both towards +z as well. A row is a line of atoms along x.", "meanings": "The binding energy is how far the lowest of the wall's places lies below the defect deep in the domain that it prefers. It's about zero or negative for a defect that repels the wall. The highest climb is the largest rise from any place to a later one as the wall passes, where steps beyond those calculated are taken to have the clean barrier.", "binding_energy_eV": {"r²SCAN+rVV10": 0.037, "r²SCAN": 0.04, "PBEsol": 0.036, "LDA": 0.032, "HSE06": 0.043}, "energy_deep_in_B_less_that_deep_in_A_eV": {"r²SCAN+rVV10": 0.0, "r²SCAN": 0.0, "PBEsol": 0.0, "LDA": 0.001, "HSE06": 0.0}, "clean_wall's_barrier_eV": {"r²SCAN+rVV10": 0.743, "r²SCAN": 0.774, "PBEsol": 0.729, "LDA": 0.766, "HSE06": 0.849}, "barrier_of_the_step_through_the_defect_upwards_and_downwards_eV": {"r²SCAN+rVV10": [0.859, 0.828], "r²SCAN": [0.904, 0.88], "PBEsol": [0.845, 0.815], "LDA": [0.864, 0.83], "HSE06": [0.985, 0.966]}, "highest_climb_to_pass_the_defect_upwards_and_downwards_eV": {"r²SCAN+rVV10": [0.859, 0.828], "r²SCAN": [0.904, 0.88], "PBEsol": [0.845, 0.815], "LDA": [0.864, 0.833], "HSE06": [0.985, 0.966]}, "agreement": "The methods agree on the sign of the defect's binding energy to the wall, and span 26% of the largest value. The methods agree on the sign of the barrier of the step through the defect, as the mean of its two directions, less the clean wall's, and span 36% of the largest value. The methods agree on the sign of the highest climb to pass the defect, in the harder direction, less the clean wall's barrier, and span 27% of the largest value.", "as_the_wall_passes": {"states": ["defect deep in A", "wall 8.8 Å below the defect", "top of band 1", "wall 3.8 Å below the defect", "top of band 2", "wall 1.2 Å above the defect", "top of band 3", "wall 6.3 Å above the defect", "defect deep in B"], "energies_eV": {"r²SCAN+rVV10": [0.0, -0.004, 0.709, -0.037, 0.822, -0.006, 0.788, -0.002, 0.0], "r²SCAN": [0.0, -0.004, 0.739, -0.04, 0.864, -0.016, 0.813, -0.003, 0.0], "PBEsol": [0.0, -0.003, 0.699, -0.036, 0.809, -0.007, 0.775, -0.002, 0.0], "LDA": [0.0, -0.002, 0.737, -0.032, 0.832, 0.002, 0.818, -0.001, 0.001], "HSE06": [0.0, -0.005, 0.814, -0.043, 0.941, -0.024, 0.887, -0.003, 0.0]}}, "in_r²SCAN+rVV10": {"clean_wall_energy_mJ_per_m2": -31, "single_domain": {"lattice_Å": {"a": 5.251, "b": 5.039, "c": 5.063}, "change_of_polarisation_as_the_wall_passes_by_Berry_phases_µC_per_cm2": 134.4}, "deep_in_A": {"Yb in place of Hf": {"distances_to_the_nearest_counter_ions_Å": [2.14, 2.2, 2.23, 2.26, 2.27, 2.3, 2.32, 3.24], "Bader_charge": 2.21}, "furthest_move_of_a_host_atom": "O, by 0.14 Å"}, "deep_in_B": {"Yb in place of Hf": {"distances_to_the_nearest_counter_ions_Å": [2.14, 2.2, 2.23, 2.26, 2.27, 2.3, 2.32, 3.24], "Bader_charge": 2.21}, "furthest_move_of_a_host_atom": "O, by 0.14 Å"}, "at_the_lowest_of_the_wall's_places": {"Yb in place of Hf": {"distances_to_the_nearest_counter_ions_Å": [2.15, 2.21, 2.22, 2.27, 2.27, 2.3, 2.31, 3.29], "Bader_charge": 2.21}, "furthest_move_of_a_host_atom": "O, by 0.14 Å"}}, "from_the_last_filled_level_to_the_first_empty_one_on_the_k-mesh_deep_in_A_deep_in_B_and_at_the_lowest_place_eV": {"about": "The charged sheet bends the bands across this cell, which can narrow these by 1 eV or more, and in a squat cell its images can widen them. So they're neither the crystal's gap nor a lone defect's level.", "r²SCAN+rVV10": [4.18, 4.18, 4.23], "HSE06": [5.25, 5.24, 5.29], "with_the_walls_and_no_defect": {"r²SCAN+rVV10": 4.6, "HSE06": 5.72}}, "structure_in_r²SCAN+rVV10": {"about": "The atoms within 3.9 Å of the defect at the lowest of the wall's places, in Å from it.", "atoms": ["Yb 0.000 0.000 0.000", "O 0.710 -0.849 -1.841", "O -1.296 -1.453 1.037", "O 0.712 1.858 -0.995", "O -2.000 0.520 -0.945", "O 1.300 1.154 1.466", "O 1.294 -1.588 1.051", "O -1.296 1.264 1.439", "O -1.837 -2.102 -1.734", "O 3.186 0.496 -0.936", "Zr -2.536 2.301 0.023", "Zr 2.537 2.301 0.024", "Zr -2.526 -0.321 2.342", "Zr 2.530 -0.318 2.345", "Hf -0.005 -2.618 2.348", "Hf 0.008 2.643 2.335", "O 0.673 -0.860 3.371", "O 0.603 -3.425 -0.940", "Zr -2.520 -0.326 -2.675", "Zr 2.557 -0.342 -2.678", "Hf 0.025 -2.584 -2.695", "Hf 0.027 2.654 -2.682", "Zr -2.526 -2.950 0.024", "Zr 2.527 -2.950 0.023"]}, "run_times": ["r²SCAN+rVV10 relaxation of the unit cell in our DFT code, with starts or steps proposed by the learned potential PET-MAD, and its Berry phases (12 atoms): 55 s on 8 vCPUs (AMD EPYC).", "r²SCAN+rVV10 relaxations and elastic bands of a clean wall in our DFT code, with starts or steps proposed by the learned potential PET-MAD (84 atoms): 2,424 s on 8 vCPUs (AMD EPYC).", "r²SCAN+rVV10 single points in our DFT code, with a search for lower electronic states (84 atoms): 437 s on 8 vCPUs (AMD EPYC).", "r²SCAN+rVV10 relaxations and elastic bands of the clean wall in the defect's cell, in our DFT code, with starts or steps proposed by the learned potential PET-MAD (168 atoms): 2,375 s on 16 vCPUs (AMD EPYC).", "r²SCAN+rVV10 relaxations of the defect with the wall at one place, in our DFT code, with starts or steps proposed by the learned potential PET-MAD, 6 runs (168 atoms): 170 to 317 s each on 16 vCPUs (AMD EPYC, Intel Xeon).", "r²SCAN+rVV10 relaxations in our DFT code, where the defect's forms at the wall's places differed, from each other's: 6 s on 16 vCPUs (Intel Xeon).", "a search by the learned potential PET-MAD for forms of the defect with one anion moved far, and r²SCAN+rVV10 relaxations in our DFT code of any low ones, 6 runs: 67 to 101 s each on 16 vCPUs (AMD EPYC, Intel Xeon).", "r²SCAN+rVV10 elastic bands of one step of the wall, in our DFT code, with starts or steps proposed by the learned potential PET-MAD, 3 runs (168 atoms): 1,078 to 4,911 s each on 16 vCPUs (Intel Xeon).", "r²SCAN+rVV10 single points in our DFT code, with a search for lower electronic states, 2 runs (168 atoms): 890 to 2,316 s each on 16 vCPUs (AMD EPYC, Intel Xeon).", "r²SCAN relaxation of the unit cell in our DFT code, with starts or steps proposed by the learned potential PET-MAD, and its Berry phases (12 atoms): 61 s on 8 vCPUs (AMD EPYC).", "r²SCAN single points in our DFT code, with a search for lower electronic states, 2 runs (168 atoms): 510 to 1,275 s each on 16 vCPUs (AMD EPYC).", "PBEsol relaxation of the unit cell in our DFT code, with starts or steps proposed by the learned potential PET-MAD, and its Berry phases (12 atoms): 62 s on 8 vCPUs (AMD EPYC).", "PBEsol single points in our DFT code, with a search for lower electronic states, 2 runs (168 atoms): 117 to 1,273 s each on 16 vCPUs (AMD EPYC, Intel Xeon).", "LDA relaxation of the unit cell in our DFT code, with starts or steps proposed by the learned potential PET-MAD, and its Berry phases (12 atoms): 55 s on 8 vCPUs (AMD EPYC).", "LDA single points in our DFT code, with a search for lower electronic states, 2 runs (168 atoms): 130 to 1,282 s each on 16 vCPUs (AMD EPYC, Intel Xeon).", "HSE06 relaxation of the unit cell in our DFT code, with starts or steps proposed by the learned potential PET-MAD (12 atoms): 60 s on 8 vCPUs (AMD EPYC).", "HSE06 single points in our DFT code, with a search for lower electronic states (168 atoms): 93 s on one H200.", "HSE06 single points in our DFT code, with a search for lower electronic states (168 atoms): 7,339 s on 16 vCPUs (Intel Xeon)."]}